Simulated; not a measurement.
{"property": "capture of carriers at a defect's level", "host": "α-Al₂O₃", "formula": "Al2O3", "space_group": "R-3c", "defect": "C on a site of Al", "symbol": "C_Al", "level": "(-2/-3)", "series": ["Capture at the levels of C_Al in α-Al₂O₃", "Capture at the (-2/-3) level of C_Al in α-Al₂O₃, alone and with a neighbouring defect", "Capture at the (-2/-3) level of defects on a site of Al in α-Al₂O₃", "Capture at the (-2/-3) level of C on a cation's site, in several hosts"], "method": "Every value is calculated by DFT, and not measured, in our plane-wave PAW DFT code. Each is under its method's name: the screened hybrid HSE06; DD-r²SCAN, which is r²SCAN with a share of 1/ε∞ = 0.322 of unscreened exact exchange; the middle-range hybrid HISS; or plain r²SCAN, whose gap is too narrow. The cell has 190 sites, on r²SCAN's lattice, with one mean-value k-point and smooth cutoffs centred on 510 eV (HSE06 and HISS) and 540 eV (DD-r²SCAN and r²SCAN). Each charge's start came from a search of many sites, shapes and spins in r²SCAN and HSE06, on an earlier build. HSE06 relaxed those starts. To find two states that a downhill path joins, one charge's structure is then given the other charge and relaxed. Each method relaxed both states at those spins, and followed each along the line through the minima, with closed shells kept unpolarised. Lower electronic states were searched for at both minima's structures, and not at the other points. The points take a looser SCF tolerance than the default, which moved a test's energy by under 0.2 meV. Where the carrier leaves its orbital on the defect, the difference of the two curves is extended as a straight line. Levels have Kumagai and Oba's correction (Phys. Rev. B 89, 195205), and count from that method's own band edges. The ions beyond the cell are added, as a second vibration that a point charge displaces, to the relaxation energies, Huang–Rhys factors, light, barriers and cross-sections. Cross-sections follow Alkauskas, Yan and Van de Walle (Phys. Rev. B 90, 075202), on each method's anharmonic curves. All take HSE06's electron–phonon coupling with the bands within 26 meV of the edge, uncorrected for the cell's charge, and a point charge's Sommerfeld factor at HSE06's harmonic mean mass. That analysis is by our own code. There is no spin–orbit coupling, dispersion term, vibrational entropy or narrowing of the gap by vibrations.", "lab_check": {"result": "This kind missed most of the marks that were set before it was compared with measurements. Only its levels passed. The figures are HSE06's, mostly for Si, Ge and GaN, and no gate oxide or silicon nitride was checked.", "levels": "Passed in HSE06 and DD-r²SCAN, and missed in the other two. 55 of 57 were found, and missed by 0.13 eV on average (10% of the gap), and by up to 0.67. DD-r²SCAN's missed by 0.13, HISS's by 0.18 and r²SCAN's by 0.28. Differences within a host missed by 0.14 eV, which is 90% of their mean size, though those over 0.2 eV had the right sign in 93% of pairs. The only three in oxides (Ga₂O₃ and ZnO) were all about 0.4 eV too shallow (34 to 71% of their depth). HSE06's gaps of GaN and AlN are 8% too narrow, and the other hybrids' 5 to 16% too wide. Oxides' gaps may be further off.", "relaxation_energies": "Missed. 20 were too large by 0.17 eV on average (53% of the measured mean), as an offset and not a factor, and the other hybrids' were larger still. In GaN about 0.07 eV of that comes from how the measured ones are defined. Changes within a host were good to 28%, and those over 0.1 eV had the right sign in 96% of pairs. Ten phonon energies were 37% too low, largely as they leave out the ions beyond the cell.", "light": "Missed. All 16 energies were too low, by 0.45 eV on average (17%; DD-r²SCAN's missed by 12% and HISS's by 11%) and by up to 1.3 in ZnO, though changes over 0.2 eV within a host all had the right sign. Ten widths in GaN were within 11% on average, but their order was unreliable.", "cross_sections": "Missed badly. 30 of 44 got a value. The 16 that release under three times their relaxation energy were off by a median factor of 10, and by up to 10⁵. The other 14 were off by a median factor of about 6,000, and by up to 10¹⁰ or more, nearly all too low, as were all 7 at attractive centres.", "barriers": "Missed. The cross-sections' own had a value for only 11, which missed by 0.02 eV on average, or as much as their size. Of the 16 classical barriers on the curves, 8 were under 0.1 eV, and the rest were 0.12 to 2.3 eV. So a high barrier or a small cross-section here doesn't show that the real capture is slow."}, "known_error": "A random sample, of 69 levels of 25 defects, was repeated in HSE06 in a cell about twice as large, at one k-point. In gaps over 2 eV the levels moved by 0.3% of the gap on average, the relaxation energies by 1.5% of their mean and the barriers by 5% of theirs. In narrower gaps those were 1.3%, 7% and 27%, the last mostly in a few cases. Cross-sections typically moved under twofold, but at worst by over 10⁵ (in Ge). By the later, fuller set of those repeats, about one in nine distances between the minima, and one in seven Huang–Rhys factors, moved by 10% or more. Searching 26 crossings in all coordinates changed their barriers by about 20% of their mean, and lowered 5 by over 0.1 eV. In a small cell, VASP's HSE06 repeated 172 sums of the two relaxation energies to 0.3% of their mean in the wider gaps, and to 0.5% in the narrower. In one more it ended in another electronic state, and was 55% higher. A barrier that rests on an extended curve is rough. Searching 61 defects again, with three times the random moves, found a lower state at 7 of their 183 stable charges (4%).", "definitions": "Q is the mass-weighted distance along the straight line from the higher charge's minimum (x = 0) to the lower's (x = 1). A charge's relaxation energy is its energy at the other's structure above its own minimum. Its phonon energy is from the cell's curvature along Q about that minimum, and its Huang–Rhys factor counts the phonons in its relaxation. A barrier on the curves is the least classical energy at which the two states meet, with the carrier at its band's edge. Tunnelling or a crossing off the line can make a real activation energy far lower, and a repulsive centre's field adds to it. Marcus's is (released − λ)²/4λ, for the mean relaxation energy λ, where the two are within twofold. A capture is inverted if it releases more than the final charge's relaxation energy. Light's energies are vertical ones, between the level and that band's edge. They're given where they lie in the gap and both charges keep the carrier on the defect, and don't show that it glows. A width is at half height, for a Gaussian. It takes one vibration along the line for all those in the cell, and so is narrower than they would give wherever soft and stiff ones both take part. A cross-section is for direct capture by many phonons alone, into one final structure, and is the coefficient over √(3kT/m), with the density-of-states mass. It leaves out capture through excited or hydrogen-like states, other vibrations, Auger capture and light, so a real one can be far larger. The carrier is taken to be in its band, though many oxides trap holes by themselves. A host's atom between the sites, with an empty site beside it, has sometimes just swung aside by about 1 Å, with its bonds whole. A small v is a vacancy.", "notes_with_values_in_HSE06_unless_they_name_another_method": ["Some of these results are doubtful; see the notes after them."], "band_gap_eV": {"HSE06": 8.11, "DD-r²SCAN": 10.15, "HISS": 9.45, "r²SCAN": 7.15}, "level_above_valence_band_eV": {"HSE06": 5.94, "DD-r²SCAN": 6.91, "HISS": 6.58, "r²SCAN": 5.13}, "distance_between_the_minima_u½Å": {"HSE06": 2.24, "DD-r²SCAN": 2.21, "HISS": 2.25, "r²SCAN": 2.19}, "longest_move_of_an_atom_Å": {"HSE06": 0.38, "DD-r²SCAN": 0.36, "HISS": 0.36, "r²SCAN": 0.37}, "part_of_each_relaxation_energy_from_ions_beyond_the_cell_eV": 0.39, "states": [{"charge": -2, "net_spin_μB": 1, "structure_in_HSE06": "One O lies between the sites, with 1 C at 1.17 Å, 6 O at 2.27 to 2.87 Å and 5 Al at 2.59 to 2.80 Å. One C lies 0.31 Å from a 4-fold site of O, with 1 O at 1.17 Å and 2 Al at 2.01 to 2.06 Å. A 6-fold site of Al is empty, 1.20 Å from the O and 1.73 Å from the C. Those two atoms are 1.17 Å apart. Only an atom's twelve nearest neighbours are counted, and others may be as near as the last.", "relaxation_energy_eV": {"HSE06": 1.51, "DD-r²SCAN": 1.64, "HISS": 1.66, "r²SCAN": 1.4}, "phonon_energy_meV": {"HSE06": 51, "DD-r²SCAN": 52, "HISS": 53, "r²SCAN": 50}, "Huang_Rhys_factor": {"HSE06": 26.0, "DD-r²SCAN": 28.0, "HISS": 28.0, "r²SCAN": 24.0}}, {"charge": -3, "net_spin_μB": 2, "structure_in_HSE06": "One O lies 0.84 Å from a 6-fold site of Al, with 1 C at 1.23 Å, 6 O at 2.26 to 2.78 Å and 4 Al at 2.62 to 2.89 Å. One C lies on a 4-fold site of O, with 1 O at 1.23 Å and 3 Al at 1.93 to 2.01 Å. Those two atoms are 1.23 Å apart.", "relaxation_energy_eV": {"HSE06": 1.91, "DD-r²SCAN": 2.03, "HISS": 2.05, "r²SCAN": 1.8}, "phonon_energy_meV": {"HSE06": 72, "DD-r²SCAN": 74, "HISS": 75, "r²SCAN": 69}, "Huang_Rhys_factor": {"HSE06": 25.0, "DD-r²SCAN": 26.0, "HISS": 26.0, "r²SCAN": 24.0}}], "electron_capture": {"reaction": "C_Al(-2) + e⁻ → C_Al(-3)", "centre": "repulsive", "energy_released_eV": {"HSE06": 2.18, "DD-r²SCAN": 3.24, "HISS": 2.87, "r²SCAN": 2.02}, "barrier_on_the_curves_eV": {"HSE06": 0.02, "r²SCAN": 0.01}, "Marcus's_barrier_eV": {"HSE06": 0.03, "DD-r²SCAN": 0.27, "HISS": 0.14, "r²SCAN": 0.03}, "emitted_light_eV": {"HSE06": 0.27, "DD-r²SCAN": 1.21, "HISS": 0.82, "r²SCAN": 0.22}, "its_width_at_0_K_eV": {"DD-r²SCAN": 0.67}, "absorbed_light_that_frees_the_carrier_eV": {"HSE06": 3.69, "DD-r²SCAN": 4.87, "HISS": 4.52, "r²SCAN": 3.42}, "direct_multiphonon_cross_section_at_300_K_cm²": {"HSE06": 1.2e-18, "DD-r²SCAN": 1.6e-21, "HISS": 5.4e-20, "r²SCAN": 1.4e-18}, "its_range_among_the_hybrids_in_decades": 2.9, "in_HSE06": {"coupling_eV_per_u½Å": 0.04, "coupling_taken_at": "C_Al(-3)", "Sommerfeld_factor_at_300_K": 0.00023, "coefficient_at_300_K_cm³_per_s": 2.3e-11, "cross_section_cm²": {"150 K": 9.5e-20, "450 K": 4e-18}, "its_activation_energy_near_300_K_eV": 0.08}}, "hole_capture": {"reaction": "C_Al(-3) + h⁺ → C_Al(-2)", "centre": "attractive", "energy_released_eV": {"HSE06": 5.94, "DD-r²SCAN": 6.91, "HISS": 6.58, "r²SCAN": 5.13}, "barrier_rests_on_an_extended_curve_in": "HSE06, DD-r²SCAN, HISS and r²SCAN", "barrier_on_the_curves_eV": {"HSE06": "over 2.5", "DD-r²SCAN": "over 2.5", "HISS": "over 2.5", "r²SCAN": "over 2.5"}, "Marcus's_barrier_eV": {"HSE06": "over 2.5", "DD-r²SCAN": "over 2.5", "HISS": "over 2.5", "r²SCAN": 1.94}, "emitted_light_eV": {"HSE06": 4.42, "DD-r²SCAN": 5.28, "HISS": 4.92, "r²SCAN": 3.73}, "its_width_at_0_K_eV": {"HSE06": 0.71, "DD-r²SCAN": 0.75, "HISS": 0.75, "r²SCAN": 0.68}, "absorbed_light_that_frees_the_carrier_eV": {"HSE06": 7.84, "DD-r²SCAN": 8.94, "HISS": 8.63, "r²SCAN": 6.93}, "doubts_on_the_cross_section": "In HSE06 the capture releases over three times its relaxation energy, where one vibration gives far too little, and other routes usually take over. An attractive centre often captures much faster through its hydrogen-like states.", "direct_multiphonon_cross_section_at_300_K_cm²": {"HSE06": "under 1e-24", "DD-r²SCAN": "under 1e-24", "HISS": "under 1e-24", "r²SCAN": "under 1e-24"}, "in_HSE06": {"coupling_eV_per_u½Å": 0.029, "coupling_taken_at": "C_Al(-2)", "Sommerfeld_factor_at_300_K": 46.0}}, "agreement_between_methods": {"the_level_lies": {"in the gap's upper half": "HSE06, DD-r²SCAN, HISS and r²SCAN"}, "the_lower_barrier_on_the_curves_is": {"the electron's": "HSE06, DD-r²SCAN, HISS and r²SCAN"}, "the_electron's_capture_is": {"inverted": "HSE06, DD-r²SCAN, HISS and r²SCAN"}, "the_hole's_capture_is": {"inverted": "HSE06, DD-r²SCAN, HISS and r²SCAN"}, "range_of_λ_among_the_hybrids_as_percent_of_its_mean": 8}, "atoms_in_HSE06": {"orbital_that_takes_the_carrier": "By Löwdin's projections at x = 0.5 and one k-point, which can make like atoms differ, it has 43% on C1 (mostly p), 29% on O1 (mostly p) and 10% on Al3 (mostly p), and 0% on the half of the atoms that is furthest from the defect.", "bonds_and_near_distances_that_change_most_Å_from_-2_to_-3": ["Al3–C1 2.388 → 2.015", "Al1–C1 2.013 → 1.929", "O7–Al3 1.949 → 2.032", "O8–Al4 2.007 → 1.933", "O9–Al3 1.784 → 1.853", "O1–C1 1.170 → 1.233"], "columns": "atom | place at x = 0, in Å from the defect's middle | move to x = 1, in Å | moments at x = 0 and 1, in μB | Bader charges likewise", "nearest_atoms": ["O1 | -0.17 0.08 -0.50 | -0.09 -0.07 0.36 | 0.37 0.77 | -1.07 -0.97", "C1 | 0.90 -0.09 -0.06 | 0.07 0.16 -0.20 | 0.31 0.59 | 0.16 -0.66", "Al1 | 1.72 -1.54 -1.18 | -0.03 0.07 0.03 | 0.09 0.12 | 2.55 2.54", "Al2 | 1.60 1.41 1.17 | -0.03 -0.01 -0.06 | 0.08 0.11 | 2.56 2.56", "O2 | -2.25 0.00 2.01 | -0.01 0.00 0.01 | 0.00 0.00 | -1.71 -1.71", "O3 | 0.08 -1.33 1.98 | -0.03 -0.04 0.08 | 0.00 0.00 | -1.69 -1.71", "O4 | -1.55 -1.74 -0.31 | -0.05 -0.06 -0.01 | 0.01 0.02 | -1.68 -1.69", "O5 | -1.83 1.63 -0.31 | -0.01 0.02 -0.01 | 0.02 0.02 | -1.69 -1.69", "O6 | 0.07 1.37 2.05 | 0.01 0.01 0.02 | 0.01 0.01 | -1.70 -1.71", "Al3 | 1.71 1.48 -1.67 | 0.00 -0.11 0.07 | 0.01 0.11 | 2.58 2.55", "O7 | 0.93 2.62 -0.29 | 0.00 0.08 0.02 | 0.01 0.03 | -1.73 -1.73", "O8 | 2.37 -0.10 -2.42 | 0.06 -0.02 -0.09 | 0.01 0.03 | -1.72 -1.73", "Al4 | 1.64 -1.38 -3.79 | 0.02 0.01 0.01 | 0.00 0.00 | 2.58 2.58", "O9 | 2.60 2.79 -2.47 | -0.01 -0.04 0.01 | 0.00 0.00 | -1.73 -1.73"]}, "curves_in_HSE06": {"columns": "x | Q in u½Å | the cell's energy in eV above its own minimum, of C_Al(-2) | of C_Al(-3). Brackets mark a point that the curve leaves out, as one charge's electrons are changing their state there or before it, and a dash one that wasn't obtained.", "points": ["-0.97 | -2.18 | 2.587 | (4.934)", "-0.74 | -1.66 | 1.409 | 3.717", "-0.52 | -1.16 | 0.622 | 2.827", "-0.36 | -0.81 | 0.276 | 2.346", "0.00 | 0.00 | 0.000 | 1.514", "0.25 | 0.56 | 0.075 | 1.035", "0.50 | 1.12 | 0.255 | 0.566", "0.75 | 1.68 | 0.563 | 0.170", "1.00 | 2.24 | 1.118 | 0.000", "1.24 | 2.77 | 1.980 | 0.193", "1.41 | 3.16 | 2.858 | 0.614", "1.61 | 3.61 | 4.105 | 1.406", "1.82 | 4.08 | (5.668) | 2.602"]}, "host_crystal": {"primitive_cell_Å": ["-4.7596 0.0000 0.0000", "2.3798 -4.1219 0.0000", "-2.3798 1.3740 4.3321"], "supercell_matrix": [[-2, -3, -1], [0, 2, -1], [3, 0, -1]], "nearest_image_Å": 12.7, "means_over_directions_in_r²SCAN": {"optical_permittivity": 3.1, "static_permittivity": 10.1, "mean_longitudinal_optical_phonon_meV": 108}, "masses_of_one_band_and_valley_in_HSE06": {"electron": {"density_of_states": 0.38, "harmonic_mean": 0.38}, "hole": {"density_of_states": 2.1, "harmonic_mean": 0.9}}}, "notes_on_the_results": {"notes_with_values_in_HSE06_unless_they_name_another_method": ["C_Al(-2) is never the lowest charge (a negative U), by at least 0.14 eV: -1 and -3 are equal at 6.08 eV from the valence band's edge.", "In the search for starts C_Al(-3) had another spin within 0.1 eV, so its spin is undecided."]}, "run_times": ["HSE06 relaxation and search for lower electronic states in our DFT code, 3 runs (190 atoms): 20 to 26 s each on one H100.", "HSE06 in our DFT code: both charges' relaxations, the points of both curves, and the searches for lower electronic states (190 atoms): 191 s on one H100.", "HSE06 relaxation of the perfect supercell, and band edges in the primitive cell, in our DFT code (190 atoms): 22 s on one H200.", "HSE06 electron–phonon couplings with the band edges in our DFT code (190 atoms): 134 s on one H100.", "DD-r²SCAN in our DFT code: both charges' relaxations, the points of both curves, and the searches for lower electronic states (190 atoms): 266 s on one H100.", "DD-r²SCAN relaxation of the perfect supercell, and band edges in the primitive cell, in our DFT code (190 atoms): 14 s on one H200.", "HISS in our DFT code: both charges' relaxations, the points of both curves, and the searches for lower electronic states (190 atoms): 255 s on one H100.", "HISS relaxation of the perfect supercell, and band edges in the primitive cell, in our DFT code (190 atoms): 28 s on one H200.", "r²SCAN in our DFT code: both charges' relaxations, the points of both curves, and the searches for lower electronic states (190 atoms): 849 s on 32 vCPUs (AMD EPYC 9755).", "r²SCAN relaxation of the perfect supercell, and band edges in the primitive cell, in our DFT code (190 atoms): 12 s on 32 vCPUs (AMD EPYC)."]}